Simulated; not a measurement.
{"formula": "SnSiSe3", "space_group": "P2_1/c", "property": "point defect", "of": {"defect": "Si vacancy"}, "method": {"name": "r²SCAN+rVV10 supercell at one k-point, searched from several starting structures in PBEsol, corrected for its size, and set against HSE06's band edges", "program": "VASP 6.6.1, with our DFT code for the band edges and the permittivity, and pydefect 0.10.1 for the correction"}, "notes": ["Charges from +2 to −4 were calculated, in a supercell of 60 atoms whose images lie 10.9 Å apart. There, at one mean-value k-point, away from Γ, VASP relaxed 48 defect structures with PBEsol, and then, with r²SCAN+rVV10, the best at each charge that the defect held. A relaxation stops, often at its first step in the second functional, once it is predicted to gain under 4 meV more in the first or 8 meV in the second, and that gain is counted. One that runs out of steps may have up to 50 meV left. The size correction (after Kumagai and Oba) uses a static permittivity of 9 to 29 by axis.", "The remaining notes are on the crystal's structure and ground state.", "The gap in r²SCAN+rVV10 is typically 20 to 30% too narrow, by our tests."], "caution": "Some of these results are doubtful; see the notes after them.", "structure": {"cell": {"a": 7.502, "b": 10.893, "c": 7.007, "beta": 105.83}, "sites": [["Sn", "4e", 0.1307, 0.0617, 0.2821], ["Si", "4e", 0.3125, 0.7151, 0.4887], ["Se", "4e", 0.0481, 0.6756, 0.9072], ["Se", "4e", 0.23, 0.5156, 0.4224], ["Se", "4e", 0.5102, 0.7237, 0.8065]], "relaxed_in": "r²SCAN+rVV10", "starting_structure": "a calculated one from the Alexandria database"}, "values": {"host_band_gap_eV": 2.21, "stable_charges": [2, 0, -2, -4], "further_charges_may_be_stable": true, "transition_levels": [{"charges": "+2/0", "above_valence_band_eV": 0.12, "below_conduction_band_eV": 2.09}, {"charges": "0/-2", "above_valence_band_eV": 0.43, "below_conduction_band_eV": 1.78}, {"charges": "-2/-4", "above_valence_band_eV": 1.58, "below_conduction_band_eV": 0.63}], "formation_energy_with_fermi_level_at_valence_band_top_eV": {"+2": 1.5, "+1": 1.7, "0": 1.72, "-1": 2.29, "-2": 2.59, "-3": 4.63, "-4": 5.75}, "formation_energy_with_fermi_level_in_mid_gap_eV": 0.38, "growth_for_these_energies": {"favours_the_defect": "most", "chemical_potentials_from_elements_at_0_K_eV": {"Si": -0.77}, "in_equilibrium_with": ["the phases into which the crystal would decompose, in its place", "solid SiSe₂ (structure by analogy)", "solid SnSe from the Materials Project", "solid SnSe₂ from the Materials Project"]}, "opposite_growth": {"chemical_potentials_from_elements_at_0_K_eV": {"Si": 0.0}, "in_equilibrium_with": ["the phases into which the crystal would decompose, in its place", "elemental Si"], "adds_to_formation_energy_eV": 0.76}, "capture_of_a_carrier": {"charge_before": -4, "captures": "hole", "zero_phonon_line_eV": 1.12, "relaxation_energy_eV": 0.41, "mean_phonon_energy_meV": null, "huang_rhys_factor": null, "classical_barrier_to_nonradiative_capture_eV": null, "emission_peak_if_radiative_eV": 0.71, "emission_width_at_300_K_eV": 0.35}}, "ground_state": {"method": "r²SCAN+rVV10", "program": "our DFT code", "energy_above_hull_meV_per_atom": 10, "magnetic_order": "none"}, "notes_on_the_results": {"notes": ["Aligned by the mean electrostatic potential, HSE06's valence-band top lies 0.17 eV below r²SCAN+rVV10's, and its conduction-band bottom 0.19 eV above r²SCAN+rVV10's, whose gap is 1.84 eV with the supercell's settings. These values leave out spin–orbit coupling, which narrows the ground state's gap by 0.04 eV. Unless it is said below, a deep level stays put while those edges move, so its depth changes by that edge's shift.", "The level (+2/0) takes more than one electron at once, but there the charge +1 lies 0.09 eV higher, so near that a negative U isn't shown. The level (0/−2) takes more than one electron at once (negative U), and there the charge −1 lies 0.14 eV higher. The level (−2/−4) takes more than one electron at once (negative U), and there the charge −3 lies 0.46 eV higher.", "At a charge of −4, its 4 nearest Se (at first 2.25 to 2.32 Å away) move by up to 0.4 Å outwards and 0.3 Å inwards. At a charge of −2, one Sn atom nearby moves 3.7 Å, into the empty site, and then has 4 Se at 2.49 to 2.59 Å. At a charge of 0, one Sn atom nearby moves 3.6 Å, into the empty site, and then has 4 Se at 2.49 to 2.59 Å. At a charge of +2, one Se atom nearby moves 2.2 Å, into the empty site, and then has 3 Se at 2.35 to 2.42 Å.", "These energies put the crystal 10 meV per atom above its competing phases of other formulas, which is within the functional's error, so it is taken as level with them, which narrows the chemical potentials' range or fixes them.", "At a charge of −4 the defect can capture a hole from the valence-band top, which frees 1.12 eV. The atoms then rearrange, by 35.4 amu^½ Å in mass-weighted distance, and give 0.41 eV to phonons, so the emission peaks at 0.71 eV. Of that relaxation, 0.08 eV is the correction for the cell's size, mostly for the ions' polarisation beyond it. The motion and its forces are only those within the cell. An atom moves by 1.5 Å or more, so that distance is too long if a like site lies nearer. By the forces that set off that motion, the phonons' mean energy is 9 meV, and so the Huang–Rhys factor is 44. That makes the band 0.15 eV wide at half its height in the cold, and 0.35 eV at 300 K. The two states' parabolas cross 0.31 eV up, which is the classical barrier to capture without light. Any error in HSE06's gap passes into these energies. This capture is at the level (−3/−4), 1.12 eV above the valence-band top and 1.09 eV below the conduction-band bottom. That isn't among the levels above, since the state at a charge of −3 misses being stable by 0.46 eV where it comes nearest. In that state, with one unpaired electron and 78% of the atoms' spin on one Sn and three Se, one Sn atom nearby moves 3.7 Å, into the empty site, and then has 4 Se at 2.58 to 2.77 Å. One pair of parabolas doesn't describe so long a move, so the phonons' energy, the Huang–Rhys factor and the barrier can't be trusted. In our tests in GaN, this method's emission peaks were 0.15 to 0.9 eV too low.", "At a charge of −2 or above, the vacancy's holes can bond the anions around it in many ways. So further starting structures brought those anions together, or moved one towards the empty site. The most promising new structures, if any, were also relaxed in r²SCAN+rVV10, and count where it finds them clearly lower. A still lower one isn't ruled out. That near the valence-band top, and at so high a charge, (+2/0) may not lie in the gap at all, given the error of the correction for the cell's size.", "With the Fermi level less than 0.92 eV below the conduction-band bottom its energy is below zero, so it would form until it had pushed the Fermi level back.", "The size correction reaches 1.6 eV, so the energy at a charge of −4 is less sure. The level (+2/0) lies inside r²SCAN's own valence band, and would leave the gap if it moved with that edge to HSE06's. At a charge of −2 and 0 it has in effect become Sn on Si's site beside a vacancy of Sn. At a charge of +2 it has in effect become Se on Si's site beside a vacancy of Se. No barrier to that change was calculated, so a plain vacancy may persist, with other levels. Only the nearest neighbours are listed, so longer bonds may be left out."], "on_the_method": {"known_error": "This sort of defect wasn't checked systematically, but donors' levels deeper than 0.1 eV were 0.4 eV from measured ones on average, and anion vacancies' 0.6 eV; formation energies were 0.5 eV off for Schottky and Frenkel pairs, nearly all in halides, and a like calculation of neutral oxygen vacancies was 0.8 eV off."}}, "run_times": {"this_property": ["Our DFT code, r²SCAN single point (20 atoms, 20 k-points): 14 s on 4 vCPUs (AMD EPYC).", "Our DFT code, r²SCAN single point (20 atoms, 90 k-points): 15 s on 16 vCPUs (AMD EPYC).", "Our DFT code, r²SCAN single point with band energies, 6 runs (20 atoms): from 10 s (20 k-points, bands at 15 k-points) to 21 s (20 k-points, bands at 62 k-points) on 16 vCPUs, summing to 86 s.", "Our DFT code, r²SCAN single point with band energies (20 atoms, 20 k-points, bands at 4 k-points): 18 s on 4 vCPUs (AMD EPYC).", "Our DFT code, HSE06 single point with band energies (20 atoms, 20 k-points, bands at 4 k-points): 3.2 min on 32 vCPUs (Intel Xeon).", "Our DFT code, r²SCAN DFPT Γ-point phonons, permittivity and Born charges with their ground state (20 atoms, 36 k-points, further k-points of its own for the field's response): 4.3 min on 16 vCPUs (Intel Xeon).", "pydefect, finite-size charge corrections, 52 runs: 2 to 4 s each on 4 vCPUs, summing to 2.1 min.", "Its runs, timed or not, include those on the perfect crystal, and any on an element, but not those behind its hull of competing phases."]}}